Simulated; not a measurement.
{"formula": "La2IrAgAu", "space_group": "P4/nmm", "property": "plasma frequency and Fermi velocity", "method": {"name": "r²SCAN", "program": "The DFT code and BoltzTraP2 26.3.1", "known_error": "In our tests on 28 metals, its plasma frequencies missed the measured ones by 13% in the median and were mostly too high, most of all in the magnets Fe and FeSn, at 1.7 and 2.6 times the measured."}, "notes": ["BoltzTraP2 interpolated the bands from 216 irreducible k-points. The sums over the Fermi surface are at 300 K, without spin–orbit coupling. The plasma frequency is Drude's, unscreened. All electrons are taken to have one mean free path λ, which isn't calculated. Correlations that make electrons heavier are left out."], "structure": {"origin_choice": 2, "cell": {"a": 4.267, "c": 13.835}, "sites": [["La", "2c", 0.25, 0.25, 0.198], ["La", "2c", 0.25, 0.25, 0.6057], ["Ir", "2c", 0.25, 0.25, 0.3892], ["Ag", "2a", 0.75, 0.25, 0], ["Au", "2c", 0.25, 0.25, 0.8588]], "relaxed_in": "r²SCAN", "starting_structure": "a calculated one from the Alexandria database"}, "values": {"plasma_frequency_eV": 3.82, "rms_fermi_velocity_1e5_m_per_s": 5.14, "resistivity_times_mean_free_path_1e-16_ohm_m2": 18.7, "lowest_plasma_frequency_eV": 2.59, "highest_plasma_frequency_eV": 4.3, "resistivity_times_mean_free_path_along_best_axis_1e-16_ohm_m2": 15.2, "resistivity_times_mean_free_path_along_worst_axis_1e-16_ohm_m2": 35.0}, "ground_state": {"method": "r²SCAN", "program": "dft", "energy_above_hull_meV_per_atom": 46, "magnetic_order": "none"}, "notes_on_the_results": {"notes": ["The plasma frequency is 4.30 eV in the ab plane and 2.59 along c, with a root mean square of 3.82. On their own k-mesh, these sums have 0.53 states per eV and atom at the Fermi level.", "The resistivity times λ is 15.2 × 10⁻¹⁶ Ω m² in the ab plane and 35.0 along c, with a harmonic mean of 18.7."]}, "run_times": {"this_property": ["r²SCAN single point with band energies (10 atoms, 243 k-points, bands at 44 k-points): 25 s on 4 vCPUs (AMD EPYC).", "r²SCAN single point with band energies, 4 runs (10 atoms, 243 k-points): from 15 s (bands at 216 k-points) to 37 s (bands at 320 k-points) on 16 vCPUs (AMD EPYC), summing to 98 s.", "BoltzTraP2, band interpolation and Boltzmann transport, 3 runs (10 atoms, 6 bands): from 4 s (98 irreducible k-points) to 5 s (44 irreducible k-points) on 4 vCPUs (Intel Xeon), summing to 13 s.", "Together these used 29 vCPU-minutes."]}}